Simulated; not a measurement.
{"formula": "V2O5", "space_group": "Cc", "property": "electronic permittivity and Born charges", "method": {"name": "HSE06 perturbation theory, with the ions held, on the structure from r²SCAN", "program": "dft", "known_error": "In our tests of HSE06 on 19 crystals without moments, the electronic permittivity was typically 2% from the measured one, and at worst 35% too low."}, "notes": ["The indices and the reflectance, at normal incidence, hold well below the gap and above the vibrations, and the polarisability is by Clausius and Mossotti's relation. A single permittivity is a mean over directions, and the single index and the reflectance follow from the mean electronic permittivity. The principal indices are listed lowest first, and the birefringence is their spread.", "Tensors have x along a and y in the plane of a and b, and a Born tensor is that of the atom at its site's listed position, with a row for each direction of the field. An element's sites are numbered in the structure's order.", "The structure's stability wasn't tested in HSE06.", "The remaining notes are on the crystal's structure and ground state.", "The gap in r²SCAN is typically 20 to 30% too narrow, by our tests."], "caution": "The crystal's structure or ground state is in some doubt; see the notes after the results.", "structure": {"cell": {"a": 7.603, "b": 7.31, "c": 7.568, "beta": 116.41}, "sites": [["V", "4a", 0, 0.1266, 0], ["V", "4a", 0.2024, 0.2708, 0.7061], ["O", "4a", 0.1191, 0.2632, 0.9038], ["O", "4a", 0.1623, -0.0197, 0.1732], ["O", "4a", 0.3306, 0.5039, 0.3222], ["O", "4a", 0.3906, 0.245, 0.6119], ["O", "4a", 0.5167, 0.1575, 0.0203]], "relaxed_in": "r²SCAN", "starting_structure": "a calculated one from the Open Quantum Materials Database"}, "values": {"electronic_permittivity": 4.65, "refractive_index": 2.16, "principal_refractive_indices": [1.99, 2.124, 2.34], "birefringence": 0.349, "reflectance_below_the_gap": 0.134, "electronic_polarisability_Å3_per_formula_unit": 12.3, "electronic_permittivity_tensor": [[5.04, 0, -0.69], [0, 4.51, 0], [-0.69, 0, 4.4]], "born_charges_e": [{"site": "V1", "mean": 5.56, "tensor": [[5.85, -0.07, -0.65], [-0.03, 5.49, -0.21], [-0.93, -0.12, 5.33]]}, {"site": "V2", "mean": 6.31, "tensor": [[7.2, 1.29, -1.74], [3.07, 5.97, -0.55], [-1.36, 2.57, 5.75]]}, {"site": "O1", "mean": -2.9, "tensor": [[-4.11, -1.76, 2.66], [-2.21, -1.91, 1.41], [2.37, 0.77, -2.69]]}, {"site": "O2", "mean": -2.52, "tensor": [[-1.35, 1.45, -0.62], [1.22, -4.12, 1.57], [-0.61, 2.24, -2.09]]}, {"site": "O3", "mean": -2.43, "tensor": [[-1.55, 1.33, -1.0], [1.43, -3.08, 1.85], [-1.02, 2.19, -2.65]]}, {"site": "O4", "mean": -2.83, "tensor": [[-4.99, -1.32, 2.03], [-2.34, -1.62, 1.0], [2.3, 0.54, -1.88]]}, {"site": "O5", "mean": -1.18, "tensor": [[-1.04, -0.15, -0.69], [-0.14, -0.72, -0.41], [-0.75, -0.15, -1.78]]}]}, "measured": ["Measured on V2O5 (Pmmn): electronic permittivity 4.", "Measured on V2O5 (Pmmn): refractive index 2.42."], "ground_state": {"method": "r²SCAN", "program": "dft", "energy_above_hull_meV_per_atom": 15, "magnetic_order": "none"}, "notes_on_the_results": {"notes": ["The remaining notes are on the crystal's structure and ground state.", "The crystal lies 15 meV per atom above another structure of this formula, one from our own calculations in space group P4/n."]}, "run_times": {"this_property": ["HSE06 single point (14 atoms, 32 k-points): 17 s on 16 vCPUs (AMD EPYC).", "HSE06 DFPT permittivity and Born charges with their ground state (14 atoms, 32 k-points): 7.3 min on 16 vCPUs (AMD EPYC).", "Together these used 2.0 vCPU-hours."]}}